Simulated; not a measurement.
{"formula": "Hf9W4S", "space_group": "P6_3/mmc", "property": "relaxed structure and formation energy", "method": {"name": "r²SCAN", "program": "dft", "known_error": "On alloys and other crystals with few anions or none in our tests, it missed measured formation enthalpies by 0.05 eV per atom and volumes by 1.5% on average. Its competing phases and elements may have used any of our builds. Put on one zero, their energies agreed within 0.13 meV per atom in nine of ten, but about one magnetic run in fifty ended in another state."}, "notes": ["A learned potential took the relaxation's first steps, and DFT finished it. No distortion of lower symmetry was looked for, except any that an order of spins or orbitals brings, so the crystal may be unstable against one.", "The values with spin–orbit coupling rest on a further run, with no atom moved. All the others leave it out.", "The hull is built from a list of measured and predicted phases of these elements, in the same method. Most of those were relaxed by a learned potential and then loosely by DFT, which in a few left the potential's cell as it was.", "In our tests the cohesive energies of 22 transition metals missed by 0.4 eV per atom on average, and a compound carries its elements' errors in proportion.", "The states at the Fermi level are averaged over about 0.1 eV.", "A label such as Hf1 counts that element's sites, in the structure's order.", "The formation energy is relative to hcp Hf, bcc W and orthorhombic S₈.", "Our list of phases has no other structure of this formula, so none was compared."], "structure": {"cell": {"a": 8.678, "c": 8.552}, "sites": [["Hf", "6h", 0.5446, 0.0892, 0.25], ["Hf", "12k", 0.1956, 0.3912, 0.0516], ["W", "2a", 0, 0, 0], ["W", "6h", 0.8896, 0.7792, 0.25], ["S", "2c", "1/3", "2/3", 0.25]], "relaxed_in": "r²SCAN", "before_relaxation": {"source": "a calculated one from the Materials Project", "space_group": "P6_3/mmc", "cell": {"a": 8.701, "c": 8.59}, "sites": [["Hf", "6h", 0.5419, 0.0838, 0.25], ["Hf", "12k", 0.1965, 0.393, 0.0512], ["W", "2a", 0, 0, 0], ["W", "6h", 0.8893, 0.7786, 0.25], ["S", "2c", "1/3", "2/3", 0.25]]}}, "values": {"formation_energy_eV_per_atom": -0.307, "energy_above_hull_meV_per_atom": 14, "cohesive_energy_eV_per_atom": 6.88, "band_gap_eV": 0.0, "states_at_fermi_level_per_eV_per_atom": 0.74, "unenhanced_sommerfeld_coefficient_mJ_per_K2_per_mol_of_atoms": 1.75, "density_g_per_cm3": 14.13, "volume_Å3_per_atom": 19.92, "magnetic_order": "none", "formation_energy_with_spin_orbit_eV_per_atom": -0.305, "band_gap_with_spin_orbit_eV": 0.0, "states_at_fermi_level_with_spin_orbit_per_eV_per_atom": 0.75, "dimensions_of_bonding": 3, "is_polar": false, "nearest_neighbours_Å": {"Hf–S": 2.68, "W–W": 2.71, "Hf–W": 2.88}, "neighbours": {"Hf1": "2 W at 2.91 Å, 1 S at 3.18 Å and 10 Hf (2 at 3.18, 4 at 3.24 and 4 at 3.27 Å)", "Hf2": "1 S at 2.68 Å, 4 W (1 at 2.88, 1 at 2.97 and 2 at 3.07 Å) and 9 Hf at 3.07 to 3.59 Å", "W1": "6 W at 2.71 Å and 6 Hf at 2.97 Å [icosahedron]", "W2": "4 W (2 at 2.71 and 2 at 2.88 Å) and 8 Hf (2 at 2.88, 2 at 2.91 and 4 at 3.07 Å) [icosahedron]", "S": "9 Hf (6 at 2.68 and 3 at 3.18 Å)"}, "lowest_mixture_of_other_formulas": [{"formula": "HfW2", "space_group": "Fd-3m", "share_of_atoms": 0.429, "formation_energy_eV_per_atom": -0.166, "structure_is_from": "the Materials Project"}, {"formula": "Hf", "share_of_atoms": 0.357}, {"formula": "Hf2S", "space_group": "P6_3/mmc", "share_of_atoms": 0.214, "formation_energy_eV_per_atom": -1.17, "structure_is_from": "the Materials Project"}], "energy_above_that_mixture_meV_per_atom": 14}, "notes_on_the_results": {"notes": ["The relaxed crystal is itself among the listed phases, one from the Materials Project, and the Materials Project or the COD lists a sample in its space group.", "No lower state came from starting with parallel or opposed spins."]}, "run_times": {"relaxation_and_ground_state": ["The learned potential PET-MAD, first guess at the structure, which DFT may not use (28 atoms): 11 s on 4 vCPUs (Intel Xeon).", "r²SCAN single point, 9 runs (28 atoms): from 26 s (4×4×4 k-mesh, light settings) to 6.2 min (4×4×4 k-mesh, spin-polarised, light settings) on 4 vCPUs, summing to 17 min.", "r²SCAN single point, 3 runs (spin-polarised, light settings): from 4 s to 5 s (both of those: 56 atoms, 32 k-points) on one H100 GPU, summing to 15 s.", "r²SCAN relaxation (28 atoms, 5×5×5 k-mesh, 6 steps): 93 s on 4 vCPUs (Intel Xeon 6975P-C).", "r²SCAN single point with band energies (28 atoms, 5×5×5 k-mesh, bands at 58 k-points): 7.7 min on 4 vCPUs (AMD EPYC 7R43).", "r²SCAN single point with density of states (28 atoms, 4×4×4 k-mesh, 8×8×8 k-mesh for the density of states): 55 s on 4 vCPUs (AMD EPYC 9R45).", "r²SCAN+SOC single point with density of states (28 atoms, 4×4×4 k-mesh, 8×8×8 k-mesh for the density of states): 2.2 min on 16 vCPUs (Intel Xeon 6975P-C).", "Together these used 2.4 vCPU-hours and 15 s of an H100."]}}